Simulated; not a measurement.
{"formula": "LiCuPu2O8", "space_group": "Cmmm", "property": "relaxed structure and formation energy", "method": {"name": "r²SCAN+U (U = 1 eV on Pu)", "program": "dft", "known_error": "On 18 oxides and halides of Np and Pu in our tests, each left out of the fit of its elements' energies, it missed measured formation enthalpies by 0.04 eV per atom on average, but, partly against estimated enthalpies, it put some halides 0.05 to 0.27 too low."}, "notes": ["A learned potential took the relaxation's first steps, and DFT finished it. No distortion of lower symmetry was looked for, except any that an order of spins or orbitals brings, so the crystal may be unstable against one.", "The values with spin–orbit coupling rest on a further run, with no atom moved and the spins started along c. All the others leave it out.", "The hull is built from a list of measured and predicted phases of these elements, in the same method. Most of those were relaxed by a learned potential and then loosely by DFT, which in a few left the potential's cell as it was.", "The energies of the metals with a U, and of O₂, F₂ and Cl₂, each have a shift that is fitted to measured formation enthalpies.", "The density takes Pu's mass number as 244.", "A label such as O1 counts that element's sites, in the structure's order.", "The formation energy is relative to bcc Li, fcc Cu, Pu's fitted energy and O₂'s fitted energy.", "Our list of phases has no other structure of this formula, so none was compared.", "The moments on plutonium are the spins alone, without the orbital moment, which opposes the spin and is usually as large or larger. The real moments on plutonium, and their order, may be quite different, or they may vanish.", "Plutonium has no stable isotope, so this crystal is radioactive.", "The formation energy isn't corrected for spin–orbit coupling.", "r²SCAN+U can choose the wrong magnetic order, or give one to a crystal that really has none."], "caution": "Some of these results are doubtful; see the notes after them.", "values": {"formation_energy_eV_per_atom": -2.103, "energy_above_hull_meV_per_atom": 155, "band_gap_eV": 0.0, "states_at_fermi_level_per_eV_per_atom": 0.03, "unenhanced_sommerfeld_coefficient_mJ_per_K2_per_mol_of_atoms": 0.08, "density_g_per_cm3": 7.96, "volume_Å3_per_atom": 11.93, "magnetic_order": "antiferromagnetic", "kind_of_order_is_decided_in_this_method": true, "net_moment_μB_per_formula_unit": 0.0, "band_gap_with_spin_orbit_eV": 0.0, "states_at_fermi_level_with_spin_orbit_per_eV_per_atom": 0.04, "dimensions_of_bonding": 3, "is_polar": false, "nearest_neighbours_Å": {"Pu–O": 1.84, "Cu–O": 1.87, "Li–O": 1.94}, "neighbours": {"Li": "6 O (2 at 1.94 and 4 at 2.23 Å, the nearest two 180° apart) [LiO₆ octahedron, uneven bonds, angles 77 to 103°]", "Cu": "6 O (2 at 1.87 and 4 at 2.22 Å, the nearest two 180° apart) [CuO₆ octahedron, uneven bonds, angles 78 to 102°]", "Pu": "6 O (2 at 1.84, 2 at 2.12 and 2 at 2.20 Å, the nearest two 178° apart) [PuO₆ octahedron, uneven bonds, angles 72 to 107°]", "O1": "1 Li at 1.94 Å and 2 Pu at 2.12 Å", "O2": "1 Cu at 1.87 Å and 2 Pu at 2.20 Å", "O3": "1 Pu at 1.84 Å, 1 Cu at 2.22 Å and 1 Li at 2.23 Å"}, "shortest_distances_of_other_pairs_Å": {"Pu–Pu": 3.42, "Li–Cu": 3.46, "Li–Pu": 3.62, "Cu–Pu": 3.64}, "lowest_mixture_of_other_formulas": [{"formula": "PuO2", "space_group": "Fm-3m", "share_of_atoms": 0.5, "formation_energy_eV_per_atom": -3.613, "structure_is_from": "the Materials Project"}, {"formula": "LiCuO2", "space_group": "P2_1/c", "share_of_atoms": 0.333, "formation_energy_eV_per_atom": -1.354, "structure_is_from": "OQMD"}, {"formula": "O2", "share_of_atoms": 0.167}], "energy_above_that_mixture_meV_per_atom": 155}, "structure": {"cell": {"a": 6.39, "b": 6.47, "c": 6.927}, "sites": [["Li", "2a", 0, 0, 0], ["Cu", "2d", 0, 0, 0.5], ["Pu", "4l", 0, 0.5, 0.247], ["O", "4g", 0.3038, 0, 0], ["O", "4h", 0.2929, 0, 0.5], ["O", "8n", 0, 0.2156, 0.2514]], "relaxed_in": "r²SCAN+U (U = 1 eV on Pu)", "before_relaxation": {"source": "a calculated one from the Alexandria database", "space_group": "Cmmm", "cell": {"a": 6.482, "b": 6.605, "c": 6.915}, "sites": [["Li", "2a", 0, 0, 0], ["Cu", "2d", 0, 0, 0.5], ["Pu", "4l", 0, 0.5, 0.2484], ["O", "4g", 0.3086, 0, 0], ["O", "4h", 0.298, 0, 0.5], ["O", "8n", 0, 0.2166, 0.2514]]}}, "notes_on_the_results": {"notes": ["The states at the Fermi level are averaged over about 0.1 eV. Its bands overlap so little that this average may be what gives it most of them, so they and the Sommerfeld coefficient are only rough.", "Through its 6 O, Li shares edges with 2 Cu, and corners with 8 Pu. Through its 6 O, Cu shares edges with 2 Li, and corners with 8 Pu. Through its 6 O, Pu shares edges with 2 Pu, and corners with 4 Li and 4 Cu.", "Occupations of the f shells' natural orbitals, out of 1 for each spin, with U = 1 eV on Pu: Pu, majority 0.99, 0.77, 0.63, 0.38, 0.31, 0.21, 0.16 and minority 0.50, 0.26, 0.24, 0.19, 0.12, 0.10, 0.01. These 5f orbitals are found without spin–orbit coupling, which would mix them, so the real states are combinations of them.", "The electrons with a U may settle in several states, and this is the lowest that a search found in this cell.", "Any gap is under 0.05 eV, as the valence and conduction bands touch or nearly do.", "With spin–orbit coupling it has no gap, as the valence and conduction bands touch. Without it there is none, as they overlap by at least 0.02 eV.", "The crystal comes out as a metal with its U, which suits insulators: a U favours moments, and an order of charges or orbitals that would open a gap can be missed."]}, "run_times": {"relaxation_and_ground_state": ["The learned potential PET-OMat, first guess at the structure, which DFT may not use (12 atoms): 9 s on 4 vCPUs (Intel Xeon).", "r²SCAN+U single point, 13 runs: from 25 s (12 atoms, 72 k-points, spin-polarised) to 3.4 min (12 atoms, 256 k-points, spin-polarised) on 4 vCPUs (Intel Xeon), summing to 12 min.", "r²SCAN+U single point, 13 runs (spin-polarised): from 14 s (24 atoms, 96 k-points, light settings) to 74 s (24 atoms, 336 k-points) on 16 vCPUs (Intel Xeon), summing to 7.3 min.", "r²SCAN+U search for the lowest filling of the orbitals, 2 runs (spin-polarised, light settings): 44 s (24 atoms, 3×3×3 k-mesh) and 88 s (12 atoms, 32 k-points) on 4 vCPUs (Intel Xeon).", "r²SCAN+U relaxation, 3 runs (spin-polarised): from 83 s (12 atoms, 256 k-points, 8 steps) to 3.1 min (12 atoms, 144 k-points, 11 steps) on 16 vCPUs (Intel Xeon), summing to 6.6 min.", "r²SCAN+U single point with band energies, 2 runs (24 atoms, 336 k-points, spin-polarised): 49 s (bands at 165 k-points) and 66 s (bands at 44 k-points) on 16 vCPUs.", "r²SCAN+U single point with density of states (24 atoms, 90 k-points, 720-point k-mesh for the density of states, spin-polarised): 24 s on 16 vCPUs (AMD EPYC).", "r²SCAN+U+SOC single point with density of states (24 atoms, 90 k-points, 720-point k-mesh for the density of states): 21 min on 16 vCPUs (Intel Xeon).", "r²SCAN+U+SOC single point with band energies (24 atoms, 90 k-points, bands at 14 k-points): 5.6 min on 16 vCPUs (Intel Xeon).", "Together these used 12 vCPU-hours."]}}